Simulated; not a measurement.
{"formula": "SrSn4Te5", "space_group": "Immm", "property": "electronic permittivity and Born charges", "method": {"name": "HSE06 perturbation theory, with the ions held, on the structure from r²SCAN+rVV10", "program": "dft", "known_error": "In our tests of HSE06 on 19 crystals without moments, the electronic permittivity was typically 2% from the measured one, and at worst 35% too low."}, "notes": ["The remaining notes are on the crystal's structure and ground state.", "The ground state's two gaps alone don't show whether spin–orbit coupling has inverted the bands.", "Without spin–orbit coupling, a narrow gap in r²SCAN+rVV10 of a compound of Sb, Te, Hg or Tl can be too wide as well as too narrow.", "With spin–orbit coupling a gap in r²SCAN+rVV10 is usually too narrow, unless the bands are inverted, so it needn't be nearer the real one than the gap without."], "caution": "Some of these results are doubtful; see the notes after them.", "structure": {"cell": {"a": 4.526, "b": 6.401, "c": 22.737}, "sites": [["Sr", "2a", 0, 0, 0], ["Sn", "4i", 0, 0, 0.2024], ["Sn", "4i", 0, 0, 0.3989], ["Te", "2d", 0.5, 0, 0.5], ["Te", "4j", 0.5, 0, 0.1054], ["Te", "4j", 0.5, 0, 0.3013]], "relaxed_in": "r²SCAN+rVV10", "starting_structure": "a calculated one from the Alexandria database"}, "values": {"electronic_permittivity": null, "refractive_index": null, "principal_refractive_indices": null, "birefringence": null, "reflectance_below_the_gap": null, "electronic_polarisability_Å3_per_formula_unit": null, "electronic_permittivity_tensor": null, "born_charges_e": null}, "ground_state": {"method": "r²SCAN+rVV10", "program": "dft", "energy_above_hull_meV_per_atom": 28, "magnetic_order": "none"}, "notes_on_the_results": {"notes": ["The numbers that follow are only as calculated, and are too unsure to count as results. The response to a field didn't converge with the k-points of our usual mesh, and no finer one was run.", "Electronic permittivity ε∞, with the ions held: 21.74 along a, 26.20 along b and 20.06 along c, with a mean of 22.67. Well below the gap and above the vibrations, the mean gives a refractive index of 4.761, and the birefringence is 0.640.", "Born charges in e, as means over directions: Sr +2.19 (principal values +1.40, +1.82 and +3.34), Sn1 +5.78 (principal values +4.42, +6.15 and +6.77), Sn2 +6.58, Te1 −4.87 (principal values −6.73, −6.48 and −1.40), Te2 −5.11 (principal values −6.89, −4.33 and −4.10), Te3 −5.91 (principal values −6.65, −6.23 and −4.84).", "Where the gap without exact exchange is narrow or closed, as it is here, HSE06's electronic permittivity can be far off.", "Spin–orbit coupling may invert the bands, and these values, which leave it out, could then be far off.", "The structure's stability wasn't tested in HSE06. In r²SCAN+rVV10 a vibration at Γ is imaginary, at 32i cm⁻¹."]}, "run_times": {"this_property": ["HSE06 single point (10 atoms, 25 k-points): 15 s on 16 vCPUs (AMD EPYC).", "HSE06 DFPT permittivity and Born charges with their ground state (10 atoms, 25 k-points): 23 min on 32 vCPUs (Intel Xeon).", "Together these used 12 vCPU-hours."]}}